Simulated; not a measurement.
{"formula": "ZrPdSn", "space_group": "F-43m", "property": "Seebeck coefficient against doping and temperature", "of": {"carriers": "holes"}, "method": {"name": "Boltzmann equation at a constant relaxation time, on r²SCAN's bands with spin–orbit coupling", "program": "The DFT code and BoltzTraP2 26.3.1", "known_error": "In our tests on 18 doped crystals with gaps under 1 eV in r²SCAN, it missed 76 measured coefficients by 24 μV/K in the median, and nine in ten by under 100."}, "notes": ["BoltzTraP2 interpolated the bands from 138 k-points that symmetry leaves distinct, and misses further points near the edges by about 1 meV.", "In an intermetallic compound of a transition metal, HSE06 can make the gap far too wide.", "The undoped values hang on the gap, and the coefficient above all on the assumption that electrons and holes have the same relaxation time. At 300 K they hold only for a perfect crystal, since a real one's defects can outnumber so few carriers.", "Each mass is that of one parabolic band with as many holes and the same conductivity or Seebeck coefficient. Those are of the holes alone, and count the undoped crystal's own among them.", "While one sign of carrier conducts, the coefficient depends on how the relaxation time changes with energy, and not on its length. The second set of values has scattering in proportion to the density of states, which in doped crystals missed measurements by more, nearly always falling short, and sometimes had the wrong sign.", "Doping only moves the Fermi level in the static crystal's bands, which is crude at 10²¹ per cm³. Phonon drag and polarons are left out, and whether the crystal can be so doped or so heated isn't calculated.", "The remaining notes are on the crystal's structure and ground state.", "In an intermetallic compound, boride, carbide or silicide of a transition metal, the gap in r²SCAN can be too wide as well as too narrow."], "caution": "Some of these results are doubtful; see the notes after them.", "values": {"net_doping_per_cm3": [1e+18, 1e+19, 1e+20, 1e+21], "seebeck_coefficient_microvolt_per_K": {"300 K": [570, 373, 188, 62], "600 K": [161, 454, 278, 113], "900 K": [-66, 117, 318, 153]}, "seebeck_coefficient_with_scattering_by_density_of_states_microvolt_per_K": {"300 K": [509, 314, 140, 38], "600 K": [58, 392, 223, 72], "900 K": [-133, 24, 256, 102]}, "conductivity_over_relaxation_time_1e18_per_ohm_m_s": {"300 K": [0.03, 0.3, 3.0, 29], "600 K": [0.071, 0.3, 2.9, 29], "900 K": [0.7, 0.71, 2.9, 28]}, "undoped_seebeck_coefficient_microvolt_per_K": {"300 K": -228, "600 K": -126, "900 K": -87}, "undoped_seebeck_coefficient_with_scattering_by_density_of_states_microvolt_per_K": {"300 K": -312, "600 K": -199, "900 K": -150}, "undoped_conductivity_over_relaxation_time_1e18_per_ohm_m_s": {"300 K": 0.00014, "600 K": 0.069, "900 K": 0.7}, "undoped_carriers_of_each_sign_per_cm3": {"300 K": 1800000000000000.0, "600 K": 9.3e+17, "900 K": 9.7e+18}, "fermi_level_below_the_valence_band_top_eV": {"300 K": [-0.1, -0.04, 0.03, 0.19], "600 K": [-0.24, -0.15, -0.02, 0.17], "900 K": [-0.27, -0.24, -0.09, 0.15]}, "conductivity_mass_in_electron_masses": {"300 K": [0.94, 0.94, 0.96, 0.96], "600 K": [0.96, 0.96, 0.97, 0.98], "900 K": [0.99, 0.99, 0.99, 1.0]}, "seebeck_mass_in_electron_masses": {"300 K": [1.8, 1.8, 1.9, 2.1], "600 K": [2.0, 2.0, 2.0, 2.1], "900 K": [2.0, 2.0, 2.0, 2.1]}, "highest_power_factor_over_relaxation_time_1e10_W_per_m_K2_s": {"300 K": 12, "600 K": 37, "900 K": 65}, "doping_at_that_power_factor_per_cm3": {"300 K": 5e+20, "600 K": 8e+20, "900 K": 1e+21}, "seebeck_coefficient_at_that_power_factor_microvolt_per_K": {"300 K": 93, "600 K": 127, "900 K": 153}, "with_a_coefficient_of_at_least_100_microvolt_per_K": {"highest_power_factor_over_relaxation_time_1e10_W_per_m_K2_s": {"300 K": 12}, "doping_at_that_power_factor_per_cm3": {"300 K": 4e+20}, "seebeck_coefficient_at_that_power_factor_microvolt_per_K": {"300 K": 100}}, "gap_of_these_bands_eV": 0.53}, "structure": {"cell": {"a": 6.357}, "sites": [["Zr", "4a", 0, 0, 0], ["Pd", "4c", 0.25, 0.25, 0.25], ["Sn", "4b", 0.5, 0.5, 0.5]], "relaxed_in": "r²SCAN", "starting_structure": "a calculated one from the Materials Project"}, "ground_state": {"method": "r²SCAN", "program": "dft", "energy_above_hull_meV_per_atom": 0, "magnetic_order": "none"}, "notes_on_the_results": {"notes": ["The undoped crystal's own electrons and holes change the coefficient by 10 μV/K or more up to 10¹⁹ per cm³ at 600 K and up to 10²⁰ at 900 K, and the second set's often at heavier doping and lower temperature too. Those values, of which some even have their sign reversed, hang on the gap, and on giving electrons and holes the same relaxation time. HSE06 gives these bands a gap of 0.63 eV.", "The bands have a gap of 0.53 eV, against a gap of 0.56 eV without spin–orbit coupling.", "Within 0.3 eV of their top, the valence bands have maxima at Γ (one valley, shared by 2 bands) and at Γ (one valley, 0.12 eV lower).", "The highest power factor is sought among the dopings of 10¹⁷ to 10²¹ per cm³ that give the coefficient the carriers' own sign, and leave the Fermi level within 0.5 eV of the gap. At 900 K it is still rising at one of those limits. At 300 K its coefficient is under 100 μV/K in size, so the carriers' own conduction of heat would leave a poor thermoelectric.", "The remaining notes are on the crystal's structure and ground state.", "Learned potentials relaxed some other structures of this formula and put them higher, and DFT didn't calculate them, so one may still be lower."]}, "run_times": {"this_property": ["r²SCAN+SOC single point with band energies, 3 runs (3 atoms, 7×7×7 k-mesh): from 17 s (bands at 35 k-points) to 27 s (bands at 87 k-points) on 4 vCPUs (Intel Xeon), summing to 67 s.", "BoltzTraP2, band interpolation and Boltzmann transport (3 atoms, 10 bands, 138 irreducible k-points): 10 s on 4 vCPUs (AMD EPYC).", "BoltzTraP2, band interpolation and search for valleys (3 atoms, 10 bands, 138 irreducible k-points): 5 s on 4 vCPUs (AMD EPYC).", "Together these used 5.5 vCPU-minutes."]}}